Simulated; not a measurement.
{"material": "CuRh2S4", "space_group": "Fd-3m (227)", "method": "Plane-wave PAW DFT in our DFT code, on a perfect, fully ordered crystal, which may really be disordered, or stable only at another pressure or temperature. The main method, r²SCAN, relaxed it at 0 K within its space group, and searched its primitive cell for a lower electronic or magnetic state. Its Fermi surface is in r²SCAN, PBEsol, LAK (the meta-GGA of Lebeda, Aschebrock and Kümmel), HSE06 and r²SCAN with spin–orbit coupling, all from that structure and any moments, with no further search. Spin–orbit coupling is left out unless it's named. The interpolated bands were cut into sheets at a row of energies, for a thermal mean at 295 K, and Chambers's formula was summed over the electrons' semiclassical orbits on them, without magnetic breakdown. Except in any section on phonons, the scattering isn't calculated. Every state is assumed to have either the same mean free path λ or the same relaxation time, whose size then cancels from the weak-field Hall coefficient.", "definitions": "The Hall tensor R is that of E = (R B) × J, and is negative for electrons. Its mean is a third of its trace. The Hall density is 1/|eR|, from that mean, and counts the carriers only for a single round pocket. ρλ is the resistivity times an equal path, and its mean is that of the mean conductivity. The Hall mobility is the size of the mean R over the mean resistivity, so in an anisotropic metal it mixes directions. It's left out where the anisotropy is extreme, or puts it above the mobility for every choice of axes. The ballistic conductance is per area of the named plane. x lies along a, y in the plane of a and b, and z at right angles to both.", "tests": "Our tests, as shares of a Hall tensor's largest component (or of 0.5e-10 m³/C, if that is more), for assumed scattering: in the main method, finer meshes and sheets moved about 4,000 metals' tensors at 0 K by a median 0.3%, about one in 100 by over 10%, and the worst by 56%. Our own sum over the triangles stands in for the orbits where the usual sheets failed, where ρλ differs over tenfold between directions, or where the tensors at 0 and 295 K lie very far apart. In PBEsol, VASP with BoltzTraP2 repeated 131 cells of up to 8 atoms within a median 2.5% for equal paths and 5% for equal times, though a tenth were over about 20% off, and the worst 73%. The finer settings moved the mean transverse magnetoresistance at 100 T nm by a median 0.3% of itself and up to 20%, where it's over 0.001%. HSE06's k-mesh is twice as coarse as the others', and neither it nor the phonons' meshes were tested.", "lab_check": "Our Hall coefficients missed their lab check, which was fixed beforehand for equal paths. In 15 nonmagnetic compounds at room temperature, two of them silicides and none an aluminide, the main method's differed from the measured ones by a median 59%, with one sign wrong, and 5 of 14 elements' signs were wrong too. For equal times the compounds' differed by 57%, with no sign wrong. With the phonons' own scattering they differed by 39%, with no sign wrong, in the 14 that gave a value. Most of the measurements are of films or were read off figures, and three doubtful ones were left out. Other studies of three of our worst misses, which we looked for only afterwards, differ from those used by up to tenfold and lie nearer to ours, so these figures may overstate our errors up to twofold.", "series": ["Crystals in Fd-3m with 2 Cu, 8 S and 4 X in the primitive cell: Hall coefficients"], "doubts": ["Some of these results are doubtful; see the notes after them."], "with_the_phonons'_scattering": "Its phonons weren't calculated, so its stability is unchecked too.", "Hall_coefficient_at_295_K_for_assumed_scattering_1e-10_m3_C": {"r²SCAN": {"equal_mean_free_paths": 0.815, "equal_relaxation_times": -1.29}, "PBEsol": {"equal_mean_free_paths": 1.33, "equal_relaxation_times": -1.24}, "LAK": {"equal_mean_free_paths": -0.19, "equal_relaxation_times": -1.44}, "HSE06": {"equal_mean_free_paths": -3.08, "equal_relaxation_times": -1.85}, "r²SCAN with spin–orbit coupling": {"equal_mean_free_paths": -0.172, "equal_relaxation_times": -6.23}}, "its_mean_for_equal_paths": {"sign": "The methods disagree on its sign.", "range_across_methods_1e-10_m3_C": 4.41, "as_percent_of_their_mean_size": 390.0, "equal_times_give_the_opposite_sign_in": ["r²SCAN", "PBEsol"]}, "from_that_mean": {"LAK": {"sign": "as of electrons", "Hall_density_1e22_per_cm3": 32.9, "Hall_density_per_atom": 5.54, "Hall_mobility_for_each_nm_of_path_cm2_V_s": 0.0733}, "HSE06": {"sign": "as of electrons", "Hall_density_1e22_per_cm3": 2.03, "Hall_density_per_atom": 0.341, "Hall_mobility_for_each_nm_of_path_cm2_V_s": 1.27}, "r²SCAN with spin–orbit coupling": {"sign": "as of electrons", "Hall_density_1e22_per_cm3": 36.3, "Hall_density_per_atom": 6.11, "Hall_mobility_for_each_nm_of_path_cm2_V_s": 0.0587}}, "by_band_in_r²SCAN_for_equal_paths": {"about": "The bands near the Fermi level, upwards in energy, but for those with next to no part. Two that a screw axis sticks together on a face of the zone count as one.", "bands": [{"percent_of_the_conductivity": 0.1, "part_of_the_mean_Hall_coefficient_1e-10_m3_C": 0.048}, {"percent_of_the_conductivity": 51.1, "part_of_the_mean_Hall_coefficient_1e-10_m3_C": 8.31}, {"percent_of_the_conductivity": 48.8, "part_of_the_mean_Hall_coefficient_1e-10_m3_C": -7.54}]}, "magnetoresistance": {"about": "The rise of the resistivity in a field, in % and to no finer than 0.001, for equal paths. It depends only on the field times the path. A mean is over fields and currents along x, y and z. These values have no lab check.", "transverse_mean": {"r²SCAN": {"100 T nm": 2.5, "1000 T nm": 70.0}, "PBEsol": {"100 T nm": 2.1, "1000 T nm": 62.0}, "LAK": {"100 T nm": 2.9, "1000 T nm": 77.0}, "HSE06": {"100 T nm": 2.4, "1000 T nm": 69.0}, "r²SCAN with spin–orbit coupling": {"100 T nm": 2.2, "1000 T nm": 70.0}}, "longitudinal_mean": {"r²SCAN": {"100 T nm": 1.2, "1000 T nm": 22.0}, "PBEsol": {"100 T nm": 1.2, "1000 T nm": 24.0}, "LAK": {"100 T nm": 1.2, "1000 T nm": 19.0}, "HSE06": {"100 T nm": 0.81, "1000 T nm": 11.0}, "r²SCAN with spin–orbit coupling": {"100 T nm": 0.81, "1000 T nm": 18.0}}}, "Fermi_surface": {"r²SCAN": {"rho_lambda_1e-16_ohm_m2": 25.8, "mean_speed_1e5_m_s": 1.87, "ballistic_conductance_1e15_S_m2": {"(001)": 0.263, "(110)": 0.291, "(111)": 0.309}}, "PBEsol": {"rho_lambda_1e-16_ohm_m2": 25.7, "mean_speed_1e5_m_s": 1.91, "ballistic_conductance_1e15_S_m2": {"(001)": 0.27, "(110)": 0.295, "(111)": 0.307}}, "LAK": {"rho_lambda_1e-16_ohm_m2": 25.8, "mean_speed_1e5_m_s": 1.79, "ballistic_conductance_1e15_S_m2": {"(001)": 0.258, "(110)": 0.291, "(111)": 0.311}}, "HSE06": {"rho_lambda_1e-16_ohm_m2": 24.3, "mean_speed_1e5_m_s": 2.19, "ballistic_conductance_1e15_S_m2": {"(001)": 0.264, "(110)": 0.31, "(111)": 0.335}}, "r²SCAN with spin–orbit coupling": {"rho_lambda_1e-16_ohm_m2": 29.3, "mean_speed_1e5_m_s": 1.76, "ballistic_conductance_1e15_S_m2": {"(001)": 0.23, "(110)": 0.257, "(111)": 0.272}}}, "at_0_K": {"Hall_coefficient_1e-10_m3_C": {"r²SCAN": {"equal_mean_free_paths": 2.79, "equal_relaxation_times": 0.561}}, "largest_change_of_a_component_with_finer_meshes_and_sheets_in_r²SCAN": {"equal_mean_free_paths": {"1e-10_m3_C": 0.011, "percent_of_the_largest_component": 0.4}, "equal_relaxation_times": {"1e-10_m3_C": 0.011, "percent_of_the_largest_component": 2.0}}}, "copper_calculated_likewise": {"Hall_coefficient_at_295_K_1e-10_m3_C": {"with_the_phonons'_scattering": {"r²SCAN": -0.399, "PBEsol": -0.389, "RPBE": -0.477}, "equal_mean_free_paths": {"r²SCAN": -0.357, "PBEsol": -0.358, "LAK": -0.35, "HSE06": -0.375}, "equal_relaxation_times": {"r²SCAN": -0.452, "PBEsol": -0.453, "LAK": -0.444, "HSE06": -0.472}}, "transverse_magnetoresistance_at_100_T_nm_percent": {"r²SCAN": 0.027, "PBEsol": 0.027, "LAK": 0.027, "HSE06": 0.028}}, "structure_in_r²SCAN": {"conventional_cell": {"lengths_A": [9.8046, 9.8046, 9.8046], "angles_deg": [90.0, 90.0, 90.0]}, "primitive_vectors_A": [[0.0, 4.9023, 4.9023], [4.9023, 0.0, 4.9023], [4.9023, 4.9023, 0.0]], "fractional_sites": [["Cu", 0.75, 0.75, 0.75], ["Cu", 0.5, 0.5, 0.5], ["Rh", 0.125, 0.125, 0.125], ["Rh", 0.125, 0.125, 0.625], ["Rh", 0.125, 0.625, 0.125], ["Rh", 0.625, 0.125, 0.125], ["S", 0.8838, 0.8838, 0.8838], ["S", 0.8838, 0.8838, 0.3486], ["S", 0.8838, 0.3486, 0.8838], ["S", 0.3486, 0.8838, 0.8838], ["S", 0.3662, 0.3662, 0.9014], ["S", 0.3662, 0.3662, 0.3662], ["S", 0.3662, 0.9014, 0.3662], ["S", 0.9014, 0.3662, 0.3662]]}, "notes_on_the_results": {"doubts": ["In HSE06 the program warned of a possible lower state, with a gap or unpaired spins, though true metals can get that warning too. None was searched for.", "The mean Hall coefficient's sign depends on the scattering: r²SCAN's for equal paths is the opposite of that for equal times, and so may be wrong.", "In r²SCAN its bands' parts of the mean Hall coefficient for equal paths nearly cancel, so unequal scattering could change even its sign."]}, "run_times": ["r²SCAN relaxation of the crystal, with a search for lower electronic states, in our DFT code (14 atoms): 103 s on 32 vCPUs (AMD EPYC 9755).", "r²SCAN Fermi sheets at 295 K, with their orbits in a magnetic field, in our DFT code (14 atoms): 89 s on 16 vCPUs (AMD EPYC).", "r²SCAN Fermi sheets at 0 K, with their orbits in a magnetic field, in our DFT code, 2 runs (14 atoms): 23 to 39 s each on 16 vCPUs (Intel Xeon).", "PBEsol Fermi sheets at 295 K, with their orbits in a magnetic field, in our DFT code (14 atoms): 109 s on 16 vCPUs (AMD EPYC 9755).", "LAK Fermi sheets at 295 K, with their orbits in a magnetic field, in our DFT code (14 atoms): 194 s on 16 vCPUs (Intel Xeon).", "HSE06 Fermi sheets at 295 K, with their orbits in a magnetic field, in our DFT code (14 atoms): 148 s on 16 vCPUs (Intel Xeon).", "r²SCAN with spin–orbit coupling Fermi sheets at 295 K, with their orbits in a magnetic field, in our DFT code (14 atoms): 143 s on 16 vCPUs (Intel Xeon)."]}